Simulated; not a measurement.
{"formula": "CrSiO3", "space_group": "C2/c", "property": "band gap and magnetic moments under pressure", "method": {"name": "r²SCAN+U (U = 1 eV on Cr), from cells of slightly less and more volume with the shape and atoms relaxed, at 0 K", "program": "dft", "known_error": "In our tests of r²SCAN on nine mostly stiff crystals without moments, the gap's dE/d ln V was on average 1.0 eV from the measured one and its dE/dP 7 meV per GPa, though a soft crystal's error per GPa can be many times that, and those tests say nothing of a magnet's slopes."}, "notes": ["The remaining notes are on the crystal's structure and ground state.", "In our tests on oxides, the gap in r²SCAN with a U missed measured ones by 0.5 eV on average, and was about as often too wide as too narrow.", "r²SCAN+U can choose the wrong magnetic order, or give one to a crystal that really has none."], "caution": "Some of these results are doubtful; see the notes after them.", "values": {"gap_slope_with_pressure_meV_per_GPa": null, "gap_slope_with_log_volume_eV": null, "least_direct_gap_slope_with_log_volume_eV": 5.88, "log_moment_slope_with_log_volume": 0.06, "hydrostatic_bulk_modulus_GPa": 82.5}, "structure": {"cell": {"a": 10.095, "b": 9.217, "c": 5.317, "beta": 111.39}, "sites": [["Cr", "4e", 0, 0.0999, 0.25], ["Cr", "4e", 0, 0.7347, 0.25], ["Si", "8f", 0.2073, 0.4114, 0.2266], ["O", "8f", 0.1202, 0.0955, 0.6495], ["O", "8f", 0.1281, 0.2583, 0.1413], ["O", "8f", 0.1523, 0.4959, 0.4418]], "relaxed_in": "r²SCAN+U (U = 1 eV on Cr)", "starting_structure": "a calculated one from the Open Quantum Materials Database"}, "ground_state": {"method": "r²SCAN+U", "program": "dft", "energy_above_hull_meV_per_atom": 110, "band_gap_eV": 0.95, "magnetic_order": "antiferromagnetic"}, "notes_on_the_results": {"notes": ["With 2% less and more volume (steps of 0.02 in ln V), and the shape and atoms relaxed, in the same magnetic order, the pressure changes by +1.61 and −1.69 GPa, which is a bulk modulus of 82.5 GPa. Each 1% of volume changes a by 0.60%, b by 0.34% and c by 0.29%, and the angles too.", "The r²SCAN+U gap changes by −107 meV when squeezed and by +127 meV when stretched. Those make no single slope. The squeezed side alone gives a dE/d ln V of 5.36 eV and the stretched side 6.34, and neither counts as a result.", "The least direct gap changes by −110 meV when squeezed and by +125 meV when stretched, so its dE/d ln V is 5.88 eV and its dE/dP is −71.2 meV per GPa.", "The integral of the spin density's size, which is 0.79 μB per atom, changes by −0.13% when squeezed and by +0.12% when stretched, so d ln m/d ln V is 0.06.", "Its elastic constants didn't settle whether the structure is mechanically stable, and these results are for it with its symmetry kept.", "The remaining notes are on the crystal's structure and ground state.", "The lowest calculated mixture of competing phases rests on the fitted energy of Cr, with which that metal's compounds are usually off by 0.1 eV for each of its atoms, and seldom by over 0.3. Alloys and other metal-rich compounds of Cr are left out in r²SCAN+U, and one of them might lower the mixture."]}, "run_times": {"this_property": ["r²SCAN+U relaxation in a fixed cell, 9 runs (20 atoms, 168 k-points, spin-polarised): from 30 s (1 step) to 94 s (6 steps) on 16 vCPUs (AMD EPYC), summing to 11 min.", "r²SCAN+U single point with band energies, 3 runs (20 atoms, 168 k-points, bands at 59 k-points, spin-polarised): 29 to 33 s each on 16 vCPUs (AMD EPYC), summing to 93 s.", "Together these used 3.4 vCPU-hours."]}}